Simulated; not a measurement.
{"formula": "Hf2TiPd4Sb4", "space_group": "I-42m", "property": "orbital make-up of the electronic states", "method": {"name": "r²SCAN, with Löwdin's projections of the states", "program": "our DFT code", "known_error": "In our tests on 61 crystals, our DFT code and VASP agreed within 0.05 eV on a centre and 1 point on a share nine times in ten, but another choice of orbitals often changes a share by 10 to 60% of itself, and typically moves a centre by 0.1 eV, or by 0.3 for an early metal's d and 0.7 for a metal's p."}, "notes": ["Our DFT code projects the states on free atoms' orbitals, made orthogonal by Löwdin's method, and our own script averages over energy, so counts and shares are approximate.", "A shell's centre is the mean energy of the middle 80% of its filled states, over all its element's atoms, and its marks are the means around their 10% and 90% points. Its count includes its share of the bonds, so a formally empty shell has one too.", "Energies are from the valence-band top, and states are counted down to −12 eV, or −17 for Hf 5d, Ti 3d, Sb 5s and Sb 5p. A shell may have gaps between its marks, so its centre is a mean and needn't be a level. Weight in a distant band can pull a mark far out, and the centre too.", "The shares of the highest filled and the lowest empty state are means over any states that are degenerate with them. Those within 0.3 eV can differ, since a flatter band nearby can outweigh that state.", "The rest of the states lies in shells that aren't named, such as most elements' outer s, or in no orbital, as between the atoms. Most metals' empty p shells aren't projected on, so their neighbours' counts and shares take in part of that weight.", "These states are calculated without spin–orbit coupling, which would split Hf 5d and Sb 5p."], "caution": "The crystal's structure or ground state is in some doubt; see the notes after the results.", "structure": {"cell": {"a": 6.278, "c": 12.354}, "sites": [["Hf", "4d", 0, 0.5, 0.25], ["Ti", "2a", 0, 0, 0], ["Pd", "8i", 0.2343, 0.2343, 0.1268], ["Sb", "4c", 0, 0.5, 0], ["Sb", "4e", 0, 0, 0.2635]], "relaxed_in": "r²SCAN", "starting_structure": "a calculated one from the Open Quantum Materials Database"}, "values": {"filled_shells": {"Hf 5d": {"electrons_per_atom": 3.0, "centre_eV": -2.75, "lower_mark_eV": -6.8, "upper_mark_eV": -0.5}, "Ti 3d": {"electrons_per_atom": 2.8, "centre_eV": -1.84, "lower_mark_eV": -4.8, "upper_mark_eV": -0.4}, "Pd 4d": {"electrons_per_atom": 9.2, "centre_eV": -4.02, "lower_mark_eV": -5.2, "upper_mark_eV": -2.4}, "Sb 5s": {"electrons_per_atom": 1.6, "centre_eV": -9.79, "lower_mark_eV": -10.7, "upper_mark_eV": -5.0}, "Sb 5p": {"electrons_per_atom": 3.7, "centre_eV": -3.1, "lower_mark_eV": -5.5, "upper_mark_eV": -0.8}}, "shares_within_0.3_eV_of_the_valence_band_top_percent": {"Hf 5d": 37, "Sb 5p": 29, "Ti 3d": 22, "Pd 4d": 6, "the rest": 6}, "shares_within_0.3_eV_of_the_conduction_band_bottom_percent": {"Ti 3d": 39, "Hf 5d": 22, "Pd 4d": 17, "Sb 5p": 15, "Sb 5s": 2, "the rest": 5}, "shares_of_the_highest_filled_state_percent": {"Sb 5p": 49, "Hf 5d": 37, "Pd 4d": 7, "Ti 3d": 1, "the rest": 7}, "shares_of_the_lowest_empty_state_percent": {"Hf 5d": 36, "Pd 4d": 24, "Sb 5p": 21, "Sb 5s": 11, "the rest": 9}}, "ground_state": {"method": "r²SCAN", "program": "our DFT code", "energy_above_hull_meV_per_atom": 4, "magnetic_order": "none"}, "notes_on_the_results": {"notes": ["The remaining notes are on the crystal's structure and ground state.", "Without spin–orbit coupling, a narrow gap in r²SCAN of a compound of Sb, Te, Hg or Tl can be too wide as well as too narrow."]}, "run_times": {"this_property": ["Our DFT code, r²SCAN single point with density of states (11 atoms, 6×6×6 k-mesh, 10×10×10 k-mesh for the density of states): 44 s on 16 vCPUs (AMD EPYC)."]}}